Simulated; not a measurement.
{"formula": "Pr3CBr5", "space_group": "P-1", "property": "band gap under pressure", "method": {"name": "r²SCAN+rVV10, from cells of slightly less and more volume with the shape and atoms relaxed, at 0 K", "program": "our DFT code", "known_error": "In our tests of r²SCAN on nine mostly stiff crystals without moments, the gap's dE/d ln V was on average 1.0 eV from the measured one and its dE/dP 7 meV per GPa, though a soft crystal's error per GPa can be many times that; none of those tests used our PAW files with 4f in the core."}, "notes": ["With 4f held in the core, the band edges are those of the other electrons, and the real crystal may have a 4f level between them.", "The remaining notes are on the crystal's structure and ground state.", "Pr is calculated as trivalent, with its 4f electrons held in the core, so their moment and levels are left out. Its PAW file is pslibrary's, regenerated with an added f projector that was set by agreement with VASP."], "caution": "The crystal's structure or ground state is in some doubt; see the notes after the results.", "structure": {"cell": {"a": 7.6, "b": 9.065, "c": 9.129, "alpha": 108.37, "beta": 97.8, "gamma": 106.31}, "sites": [["Pr", "2i", 0.0243, 0.2129, 0.4151], ["Pr", "2i", 0.1121, 0.5416, 0.2637], ["Pr", "2i", 0.4003, 0.6598, 0.7061], ["C", "2i", 0.0932, 0.5347, 0.5464], ["Br", "2i", 0.0963, 0.8746, 0.3184], ["Br", "2i", 0.1668, 0.2202, 0.1296], ["Br", "2i", 0.2639, 0.5858, 0.9709], ["Br", "2i", 0.3623, 0.9829, 0.7865], ["Br", "2i", 0.4534, 0.3156, 0.5879]], "relaxed_in": "r²SCAN+rVV10", "starting_structure": "a calculated one from the Materials Project"}, "values": {"gap_slope_with_pressure_meV_per_GPa": -70.8, "gap_slope_with_log_volume_eV": 1.63, "least_direct_gap_slope_with_log_volume_eV": 1.25, "hydrostatic_bulk_modulus_GPa": 23.0}, "ground_state": {"method": "r²SCAN+rVV10", "program": "our DFT code", "energy_above_hull_meV_per_atom": 0, "band_gap_eV": 0.56, "magnetic_order_without_4f_moments": "none"}, "notes_on_the_results": {"notes": ["With 2% less and more volume (steps of 0.02 in ln V), and the shape and atoms relaxed, the pressure changes by +0.49 and −0.42 GPa, which is a bulk modulus of 23.0 GPa. Each 1% of volume changes a by 0.27%, b by 0.25% and c by 0.33%, and the angles too.", "The r²SCAN+rVV10 gap changes by −32 meV when squeezed and by +33 meV when stretched, so dE/d ln V is 1.63 eV and dE/dP is −70.8 meV per GPa.", "The least direct gap changes by −24 meV when squeezed and by +26 meV when stretched, so its dE/d ln V is 1.25 eV and its dE/dP is −54.3 meV per GPa.", "The remaining notes are on the crystal's structure and ground state.", "Learned potentials relaxed some other structures of this formula and put them higher, and DFT didn't calculate them, so one may still be lower.", "At its size, the gap in r²SCAN+rVV10 is typically 20 to 40% too narrow, by our tests, and can be under half the real one."]}, "run_times": {"this_property": ["Our DFT code, r²SCAN+rVV10 relaxation in a fixed cell, 9 runs (18 atoms, 80 k-points): from 24 s (1 step) to 62 s (4 steps) on 16 vCPUs (AMD EPYC), summing to 7.0 min.", "Our DFT code, r²SCAN+rVV10 single point with band energies, 3 runs (18 atoms, 48 k-points): from 18 s to 30 s (both of those: bands at 66 k-points) on 16 vCPUs (AMD EPYC), summing to 70 s.", "Together these used 2.2 vCPU-hours."]}}